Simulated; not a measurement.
{"formula": "Ca3Ni2Si4", "space_group": "C2/m", "property": "orbital make-up of the electronic states", "method": {"name": "r²SCAN, with Löwdin's projections of the states", "program": "our DFT code", "known_error": "In our tests on 61 crystals, our DFT code and VASP agreed within 0.05 eV on a centre and 1 point on a share nine times in ten, but another choice of orbitals often changes a share by 10 to 60% of itself, and typically moves a centre by 0.1 eV, or by 0.3 for an early metal's d and 0.7 for a metal's p."}, "notes": ["Our DFT code projects the states on free atoms' orbitals, made orthogonal by Löwdin's method, and our own script averages over energy, so counts and shares are approximate.", "A shell's centre is the mean energy of the middle 80% of its filled states, over all its element's atoms, and its marks are the means around their 10% and 90% points. Its count includes its share of the bonds, so a formally empty shell has one too.", "Energies are from the Fermi level, and states are counted down to −12 eV, or −17 for Si 3p. A shell may have gaps between its marks, so its centre is a mean and needn't be a level. Weight in a distant band can pull a mark far out, and the centre too.", "Densities of states are of both spins, and are converged to about 5%, except beside narrow peaks and in dips. Those at the Fermi level are averaged over about 0.1 eV, so beside a steep edge they take in its tail.", "The rest of the states lies in shells that aren't named, such as most elements' outer s, or in no orbital, as between the atoms. Most metals' empty p shells aren't projected on, so their neighbours' counts and shares take in part of that weight.", "The empty d shell of Ca is projected on for the shares, and not for the counts.", "The d shell of Ca is wide enough to take in part of the neighbours' states, so its weight at the Fermi level can be too high."], "structure": {"cell": {"a": 11.294, "b": 3.812, "c": 8.288, "beta": 96.18}, "sites": [["Ca", "2a", 0, 0, 0], ["Ca", "4i", 0.333, 0, 0.3371], ["Ni", "4i", 0.3902, 0, 0.7229], ["Si", "4i", 0.0557, 0, 0.3846], ["Si", "4i", 0.2831, 0, 0.9342]], "relaxed_in": "r²SCAN", "starting_structure": "a calculated one from the Alexandria database"}, "values": {"filled_shells": {"Ni 3d": {"electrons_per_atom": 9.0, "centre_eV": -1.98, "lower_mark_eV": -3.2, "upper_mark_eV": -1.0}, "Si 3p": {"electrons_per_atom": 3.4, "centre_eV": -2.8, "lower_mark_eV": -6.0, "upper_mark_eV": -0.7}}, "states_at_the_fermi_level_per_eV_per_atom": 0.33, "mean_states_per_eV_per_atom_in_ranges_from_the_fermi_level": {"−1.5 to 0 eV": 0.64, "−0.3 to 0 eV": 0.34, "0 to 0.3 eV": 0.38, "0 to 1.5 eV": 0.39}, "shares_at_the_fermi_level_percent": {"Si 3p": 39, "Ni 3d": 26, "Ca 3d": 23, "the rest": 12}, "states_at_the_fermi_level_per_eV_per_atom_of_its_element": {"Ca 3d": 0.23, "Ni 3d": 0.39, "Si 3p": 0.29}}, "ground_state": {"method": "r²SCAN", "program": "our DFT code", "energy_above_hull_meV_per_atom": 43, "magnetic_order": "none"}, "notes_on_the_results": {"notes": ["Within 1.5 eV of the Fermi level the density of states, per eV and atom and averaged over about 0.1 eV, is highest (1.19) at the lower end of that range. Within 1.5 eV of the Fermi level it is lowest (0.32) at +0.90 eV."]}, "run_times": {"this_property": ["Our DFT code, r²SCAN single point with density of states, 2 runs (9 atoms, 500 k-points, 2,592-point k-mesh for the density of states): 40 to 45 s each on 16 vCPUs (AMD EPYC).", "Of these, the runs added for the analysis of the shells (methods run: r²SCAN) used 12 vCPU-minutes.", "Of these, the runs added for the analysis of the Fermi level (methods run: r²SCAN) used 11 vCPU-minutes.", "A calculation may also rest on runs that weren't added for it."]}}